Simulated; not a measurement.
{"formula": "Cs2AgVS4", "space_group": "Fddd", "property": "each d shell's own U and V, and the gap and moments with them", "method": {"name": "linear response for U and V, starting from the crystal as relaxed in r²SCAN+rVV10", "program": "dft", "settings": {"element": "V"}, "run_in": "PBEsol+U+V", "as_run": ["The DFT code calculated U and V by linear response in PBEsol, without spin and with no atom moved, and repeated that until they were self-consistent."], "by_quantity": ["band gap: PBEsol with its own U and V"], "in_general": "U, the repulsion within a d shell, and V, that with the ligands' p shells, come from their occupations' response to shifted levels, self-consistently in PBEsol, on the ground state's structure and magnetic order. A U belongs to its functional and orbitals, here the 2+ ions'. Gaps missed measured ones by 0.7 eV on average. A 3d oxide's valence top can be falsely O p, as in LiCoO₂. The DFT code calculates the states, their responses and each U and V. Our own scripts take means, gaps and orbitals' shares from its outputs, and the middle of any V that it gives only as a range.", "caveats": ["U and V are calculated, but the orbitals on which they act were chosen here partly for giving gaps nearer to some measured ones, perhaps including this crystal's."]}, "notes": ["The DFT code calculated U and V by linear response in PBEsol, without spin and with no atom moved, and repeated that until they were self-consistent.", "The d shell is full on Ag, which gets no U, since a full shell barely responds."], "values": {"mean_U_by_linear_response_in_eV": 5.37, "mean_V_to_the_ligands_by_linear_response_in_eV": 0.52, "band_gap_by_PBEsol+U+V_in_eV": 1.84, "largest_moment_of_an_atom_by_PBEsol+U+V_in_μB": 0, "d_share_of_the_valence-band_top_by_PBEsol+U+V_in_%": 19}, "structure": {"origin_choice": 2, "cell": {"a": 5.812, "b": 13.916, "c": 23.981}, "sites": [["Cs", "16g", 0.125, 0.125, 0.4448], ["Ag", "8a", 0.125, 0.125, 0.125], ["V", "8b", 0.125, 0.125, 0.625], ["S", "32h", 0.0799, 0.2823, 0.9283]], "relaxed_in": "r²SCAN+rVV10", "starting_structure": "a measured one from the Crystallography Open Database"}, "notes_on_the_results": {"notes": ["U: V 5.37 eV. V: V–S 0.52 eV at 2.17 Å.", "Raising the d levels of one V atom drives electrons out of its shell at 0.812 per eV with the potential held, and at 0.150 once the other electrons have responded. U is roughly the difference of those two rates' reciprocals.", "Occupations of the natural d orbitals, out of 1: V, 3.47 electrons, 0.44, 0.42 × 2, 0.22 × 2 of each spin.", "Band gap: U and V give 1.84 eV, the same U alone gives 1.62 eV, and plain PBEsol gives 1.38 eV.", "Within 0.3 eV of the k-mesh's band edges, the valence band is 77% S p and 17% Ag d, and the conduction band 62% V d and 22% S p. Here d is counted on the 2+ ions' orbitals."]}, "run_times": {"this_calculation": ["PBEsol+U+V self-consistent Hubbard parameters by DFPT with ground states and bands (16 atoms, 5 k-points, 5-point q-mesh): 5.8 min on 16 vCPUs (Intel Xeon)."]}}